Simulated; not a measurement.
{"material": "Ag on ZnO(000-1)", "family": "contacts to zinc oxide and gallium oxide", "design": {"semiconductor": "ZnO", "face": "(000-1)", "contact": "Ag"}, "name": "Ag on ZnO(000-1)", "semiconductor": "ZnO", "semiconductor_face": "(000-1)", "contact": "Ag", "contact_structure": "fcc", "contact_space_group": "Fm-3m", "spin": "none, so any magnetic order is left out", "terminating_element": null, "segregated_element": null, "method": "Periodic cells of alternating semiconductor and contact, each with two interfaces and its own orientation of the contact, which takes the strain. The learned potential PET-MAD chose each cell's endings and arrangement. Our DFT code then relaxed all but the semiconductor's middle in r²SCAN (PAW, 480 eV). A barrier joins r²SCAN's Fermi level to the bulk's HSE06 band edges through the electrostatic potential in that middle, with spin–orbit coupling in the valence edge. It is the named face's, and the interface energy is the mean of that face's and the opposite one's. The interface energy is against the bulk semiconductor and the strained contact, whose strain energy is the learned potential's, at the chemical potentials given, which are in the middle of any range that is left free, and against the pure element for any added atoms. That with no reservoir has each cell at the potentials that favour it least, of those that the two crystals allow. A relaxation has settled once its forces are under 0.12 eV/Å and the next step promises under 0.03 eV, or once they are under 0.35 eV/Å and two steps have gained under 0.03 eV.", "check_against_measurements": {"summary": "This method failed its comparison with measurements on such contacts. Against published electron barriers of 28 contacts on ZnO and β-Ga₂O₃, it was 0.57 eV off (root mean square), and 0.28 eV too low on average. The difference between two contacts was 0.75 eV off, which is worse than the 0.25 eV of predicting none, as it makes barriers vary with the metal far more than measured ones do. Compounds and interface energies are unchecked. That comparison came before the search was made to favour stoichiometric faces, and a rerun of most of its cases was still worse than predicting none. The calculated gaps of ZnO and β-Ga₂O₃ are only 2.50 and 4.19 eV, against a measured 3.35 (as quoted in Allen's thesis, University of Canterbury, 2008) and 4.88 (as quoted by Mock et al., Physical Review B 96, 245205, 2017), so hole barriers are probably too low. So these values are this method's, and aren't known to be a real contact's.", "properties": {}}, "notes": ["on this polar face the barrier is rough, as the potential's slope in the semiconductor's middle is followed in a straight line to the face", "every interface is clean and at 0 K; the search lets the outer 3 to 4 Å of each crystal mix, which for a reactive metal can take up most or all of the contact, as that may be only 11 Å thick", "the search is short and can miss the lowest arrangement, and the barriers have no image lowering or band bending", "the k-mesh is shifted to leave out the zone's centre, so states at a band's very edge aren't sampled; a negative barrier means that the Fermi level lies in the band, and its size is rough", "VASP supplied the band edges' small steps from the k-mesh to the true extrema, and the spin–orbit shift", "in choosing the cells, any more or less O than a stoichiometric face has was priced at whichever end of the semiconductor's range of chemical potentials favours it least", "the search could add or remove outer atoms, so the element that meets the contact needn't be the one that usually ends this face"], "electron_barrier_eV": 1.22, "hole_barrier_eV": 1.28, "hse06_band_gap_eV": 2.5, "interface_energy_J_per_m2": 1.11, "interface_energy_with_no_reservoir_J_per_m2": 1.11, "values_are": "means over the cells", "cells_without_a_result": 0, "barrier_standard_error_eV": 0.14, "barrier_standard_error_is": "from the 0.27 eV by which such a contact's cells usually scatter", "chemical_potentials_against_the_elements_eV": {"Zn": -1.64, "O": -1.64, "Ag": 0.0}, "cells": [{"contact_face": "(111)", "contact_strains_percent": [-1.6, -1.6], "area_angstrom2": 63.6, "formula": "Ag54O63Zn63", "electron_barrier_eV": 0.98, "hole_barrier_eV": 1.51, "interface_energy_J_per_m2": 1.06, "rough_electron_barrier_at_the_opposite_face_eV": 0.08, "k_mesh": [4, 4, 1], "largest_force_eV_per_angstrom": 0.084, "relaxation_settled": true, "thickest_mixed_layer_angstrom": 0.0, "contact_atoms": 54, "contact_atoms_over_3.6_angstrom_from_the_semiconductors": 36, "structure_from_the_learned_potential": {"lattice_angstrom": [[6.478, 5.61, 0.0], [-8.097, 2.805, 0.0], [-0.421, -3.138, 38.116]], "species": ["Ag", "Ag", "Ag", "Ag", "Ag", "Ag", "Ag", "Ag", "Ag", "Ag", "Ag", "Ag", "Ag", "Ag", "Ag", "Ag", "Ag", "Ag", "Zn", "Zn", "Zn", "Zn", "Zn", "Zn", "Zn", "O", "O", "O", "O", "O", "O", "O", "Zn", "Zn", "Zn", "Zn", "Zn", "Zn", "Zn", "O", "O", "O", "O", "O", "O", "O", "Zn", "Zn", "Zn", "Zn", "Zn", "Zn", "Zn", "O", "O", "O", "O", "O", "O", "O", "Zn", "Zn", "Zn", "Zn", "Zn", "Zn", "Zn", "O", "O", "O", "O", "O", "O", "O", "Zn", "Zn", "Zn", "Zn", "Zn", "Zn", "Zn", "O", "O", "O", "O", "O", "O", "O", "Zn", "Zn", "Zn", "Zn", "Zn", "Zn", "Zn", "O", "O", "O", "O", "O", "O", "O", "Zn", "Zn", "Zn", "Zn", "Zn", "Zn", "Zn", "O", "O", "O", "O", "O", "O", "O", "Zn", "Zn", "Zn", "Zn", "Zn", "Zn", "Zn", "O", "O", "O", "O", "O", "O", "O", "Zn", "Zn", "Zn", "Zn", "Zn", "Zn", "Zn", "O", "O", "O", "O", "O", "O", "O", "Ag", "Ag", "Ag", "Ag", "Ag", "Ag", "Ag", "Ag", "Ag", "Ag", "Ag", "Ag", "Ag", "Ag", "Ag", "Ag", "Ag", "Ag", "Ag", "Ag", "Ag", "Ag", "Ag", "Ag", "Ag", "Ag", "Ag", "Ag", "Ag", "Ag", "Ag", "Ag", "Ag", "Ag", "Ag", "Ag"], "cartesian_positions_angstrom": [[1.71, 6.496, -15.695], [-0.455, 4.627, -15.65], [-2.595, 2.758, -15.645], [2.241, 3.675, -15.653], [4.408, 5.56, -15.643], [-5.308, 3.69, -15.64], [-1.001, 7.442, -15.649], [-3.153, 5.561, -15.609], [0.088, 1.818, -15.631], [2.754, 5.221, -13.284], [0.09, 6.221, -13.289], [-4.189, 2.421, -13.27], [0.592, 3.392, -13.211], [-2.07, 4.329, -13.167], [-4.782, 5.235, -13.166], [-2.622, 7.123, -13.168], [-1.526, 1.48, -13.183], [-6.905, 3.389, -13.186], [-3.231, 5.615, -10.845], [-1.623, 2.837, -10.808], [6.46, 5.607, -10.809], [1.655, 2.808, -10.802], [-4.885, 2.837, -10.747], [3.26, 5.64, -10.723], [-0.002, 5.592, -10.726], [-1.605, 0.971, -10.11], [0.02, 3.725, -10.113], [-6.504, 3.751, -10.11], [3.258, 3.755, -10.112], [-3.244, 3.756, -10.111], [-1.623, 6.549, -10.111], [1.616, 6.562, -10.111], [-3.235, 3.752, -8.117], [3.246, 3.742, -8.116], [-1.625, 6.552, -8.116], [-6.484, 3.748, -8.11], [-1.612, 0.95, -8.109], [0.006, 3.739, -8.113], [1.619, 6.555, -8.106], [-0.0, 5.614, -7.524], [3.243, 5.619, -7.525], [-4.858, 2.817, -7.521], [1.626, 2.812, -7.514], [-1.618, 2.817, -7.514], [-0.001, 0.005, -7.513], [-3.237, 5.617, -7.509], [-4.858, 2.809, -5.524], [-3.238, 5.613, -5.518], [-1.62, 2.81, -5.52], [-0.0, 5.612, -5.527], [-0.0, 0.002, -5.519], [1.621, 2.809, -5.52], [3.239, 5.613, -5.527], [-6.477, 3.744, -4.915], [3.24, 3.746, -4.914], [-3.24, 3.743, -4.914], [-1.617, 6.548, -4.914], [-1.62, 0.939, -4.916], [0.001, 3.745, -4.916], [1.62, 6.549, -4.919], [-6.478, 3.74, -2.929], [3.239, 3.74, -2.929], [-3.239, 3.74, -2.929], [-1.619, 6.545, -2.929], [-1.619, 0.935, -2.929], [0.0, 3.74, -2.929], [1.619, 6.545, -2.929], [-4.858, 2.805, -2.296], [-3.239, 5.61, -2.296], [-1.619, 2.805, -2.296], [0.0, 5.61, -2.296], [0.0, 0.0, -2.296], [1.619, 2.805, -2.296], [3.239, 5.61, -2.296], [-4.858, 2.805, -0.316], [-3.239, 5.61, -0.316], [-1.619, 2.805, -0.316], [0.0, 5.61, -0.316], [0.0, 0.0, -0.316], [1.619, 2.805, -0.316], [3.239, 5.61, -0.316], [-6.478, 3.74, 0.316], [3.239, 3.74, 0.316], [-3.239, 3.74, 0.316], [-1.619, 6.545, 0.316], [-1.619, 0.935, 0.316], [0.0, 3.74, 0.316], [1.619, 6.545, 0.316], [-6.478, 3.74, 2.296], [3.239, 3.74, 2.296], [-3.239, 3.74, 2.296], [-1.619, 6.545, 2.296], [-1.619, 0.935, 2.296], [0.0, 3.74, 2.296], [1.619, 6.545, 2.296], [-4.858, 2.805, 2.929], [-3.239, 5.61, 2.929], [-1.619, 2.805, 2.929], [0.0, 5.61, 2.929], [0.0, 0.0, 2.929], [1.619, 2.805, 2.929], [3.239, 5.61, 2.929], [-4.86, 2.8, 4.908], [-3.242, 5.605, 4.908], [-1.621, 2.8, 4.908], [-0.002, 5.606, 4.909], [-0.002, -0.005, 4.908], [1.617, 2.801, 4.91], [3.238, 5.604, 4.912], [-6.479, 3.735, 5.53], [3.238, 3.734, 5.535], [-3.24, 3.735, 5.533], [-1.622, 6.541, 5.53], [-1.619, 0.932, 5.532], [-0.003, 3.737, 5.532], [1.618, 6.542, 5.531], [-1.624, 6.536, 7.507], [-6.482, 3.729, 7.506], [-3.241, 3.73, 7.508], [-1.617, 0.928, 7.51], [-0.005, 3.735, 7.51], [1.619, 6.54, 7.51], [3.238, 3.728, 7.516], [3.24, 5.604, 8.12], [1.611, 2.794, 8.124], [-0.003, 5.607, 8.13], [-4.861, 2.803, 8.14], [-1.62, 8.404, 8.14], [-3.235, 5.597, 8.143], [-1.624, 2.798, 8.145], [3.243, 5.594, 10.096], [1.605, 2.794, 10.098], [-0.0, 5.607, 10.103], [-4.859, 2.797, 10.111], [-1.622, 8.398, 10.114], [-3.24, 5.586, 10.116], [-1.622, 2.794, 10.113], [3.231, 3.721, 10.671], [1.626, 6.539, 10.709], [-0.007, 3.738, 10.73], [-1.622, 0.917, 10.741], [-6.487, 3.732, 10.765], [-1.615, 6.528, 10.78], [-3.242, 3.725, 10.797], [-0.353, 7.404, 12.827], [0.784, 1.77, 12.864], [2.942, 3.691, 12.898], [5.037, 5.605, 12.878], [2.297, 6.481, 12.896], [0.206, 4.533, 12.898], [-4.622, 3.697, 12.883], [-2.457, 5.578, 12.902], [-1.982, 2.744, 12.922], [3.44, 5.242, 15.233], [0.725, 6.152, 15.227], [1.304, 3.355, 15.235], [-6.256, 3.347, 15.218], [-1.963, 7.127, 15.228], [-4.104, 5.235, 15.245], [-0.856, 1.509, 15.242], [-3.577, 2.413, 15.262], [-1.418, 4.302, 15.265], [-2.486, 1.179, 17.652], [-5.193, 2.108, 17.648], [1.826, 4.921, 17.639], [0.211, 0.246, 17.636], [-0.879, 5.86, 17.643], [-0.33, 3.053, 17.647], [4.524, 3.986, 17.64], [-3.034, 3.981, 17.657], [2.369, 2.109, 17.638], [2.368, 6.476, 20.069], [-0.334, 7.408, 20.059], [0.204, 4.609, 20.049], [5.069, 5.539, 20.058], [-2.494, 5.543, 20.06], [-1.954, 2.735, 20.069], [2.909, 3.672, 20.046], [-4.651, 3.668, 20.068], [0.747, 1.797, 20.045]]}, "structure_relaxed_in_r2scan": {"lattice_angstrom": [[6.478, 5.61, 0.0], [-8.097, 2.805, 0.0], [-0.348, -3.122, 38.063]], "species": ["Ag", "Ag", "Ag", "Ag", "Ag", "Ag", "Ag", "Ag", "Ag", "Ag", "Ag", "Ag", "Ag", "Ag", "Ag", "Ag", "Ag", "Ag", "Zn", "Zn", "Zn", "Zn", "Zn", "Zn", "Zn", "O", "O", "O", "O", "O", "O", "O", "Zn", "Zn", "Zn", "Zn", "Zn", "Zn", "Zn", "O", "O", "O", "O", "O", "O", "O", "Zn", "Zn", "Zn", "Zn", "Zn", "Zn", "Zn", "O", "O", "O", "O", "O", "O", "O", "Zn", "Zn", "Zn", "Zn", "Zn", "Zn", "Zn", "O", "O", "O", "O", "O", "O", "O", "Zn", "Zn", "Zn", "Zn", "Zn", "Zn", "Zn", "O", "O", "O", "O", "O", "O", "O", "Zn", "Zn", "Zn", "Zn", "Zn", "Zn", "Zn", "O", "O", "O", "O", "O", "O", "O", "Zn", "Zn", "Zn", "Zn", "Zn", "Zn", "Zn", "O", "O", "O", "O", "O", "O", "O", "Zn", "Zn", "Zn", "Zn", "Zn", "Zn", "Zn", "O", "O", "O", "O", "O", "O", "O", "Zn", "Zn", "Zn", "Zn", "Zn", "Zn", "Zn", "O", "O", "O", "O", "O", "O", "O", "Ag", "Ag", "Ag", "Ag", "Ag", "Ag", "Ag", "Ag", "Ag", "Ag", "Ag", "Ag", "Ag", "Ag", "Ag", "Ag", "Ag", "Ag", "Ag", "Ag", "Ag", "Ag", "Ag", "Ag", "Ag", "Ag", "Ag", "Ag", "Ag", "Ag", "Ag", "Ag", "Ag", "Ag", "Ag", "Ag"], "cartesian_positions_angstrom": [[1.702, 6.493, -15.673], [-0.461, 4.624, -15.625], [-2.597, 2.754, -15.627], [2.236, 3.672, -15.633], [4.402, 5.556, -15.628], [-5.312, 3.688, -15.616], [-1.01, 7.44, -15.627], [-3.156, 5.559, -15.582], [0.082, 1.812, -15.616], [2.764, 5.211, -13.286], [0.097, 6.231, -13.288], [-4.176, 2.412, -13.268], [0.597, 3.4, -13.213], [-2.06, 4.323, -13.156], [-4.772, 5.226, -13.141], [-2.612, 7.119, -13.16], [-1.514, 1.474, -13.191], [-6.894, 3.4, -13.182], [-3.227, 5.611, -10.87], [-1.62, 2.831, -10.835], [6.455, 5.606, -10.834], [1.654, 2.796, -10.818], [-4.882, 2.834, -10.751], [3.261, 5.631, -10.721], [-0.005, 5.586, -10.718], [-1.608, 0.966, -10.113], [0.021, 3.719, -10.12], [-6.506, 3.74, -10.113], [3.257, 3.744, -10.123], [-3.241, 3.751, -10.122], [-1.624, 6.546, -10.121], [1.616, 6.556, -10.128], [-3.233, 3.75, -8.143], [3.245, 3.736, -8.141], [-1.629, 6.55, -8.14], [-6.486, 3.743, -8.131], [-1.612, 0.949, -8.13], [0.006, 3.733, -8.135], [1.619, 6.552, -8.13], [-0.002, 5.611, -7.524], [3.242, 5.614, -7.523], [-4.857, 2.813, -7.518], [1.626, 2.807, -7.509], [-1.619, 2.815, -7.507], [-0.003, 0.002, -7.506], [-3.238, 5.613, -7.504], [-4.858, 2.808, -5.535], [-3.238, 5.612, -5.527], [-1.62, 2.809, -5.528], [-0.0, 5.612, -5.538], [-0.0, 0.001, -5.526], [1.622, 2.808, -5.529], [3.239, 5.612, -5.538], [-6.477, 3.742, -4.908], [3.24, 3.745, -4.907], [-3.24, 3.742, -4.906], [-1.617, 6.546, -4.907], [-1.621, 0.938, -4.908], [0.001, 3.744, -4.908], [1.619, 6.547, -4.912], [-6.478, 3.74, -2.929], [3.239, 3.74, -2.929], [-3.239, 3.74, -2.929], [-1.619, 6.545, -2.929], [-1.619, 0.935, -2.929], [0.0, 3.74, -2.929], [1.619, 6.545, -2.929], [-4.858, 2.805, -2.296], [-3.239, 5.61, -2.296], [-1.619, 2.805, -2.296], [0.0, 5.61, -2.296], [0.0, 0.0, -2.296], [1.619, 2.805, -2.296], [3.239, 5.61, -2.296], [-4.858, 2.805, -0.316], [-3.239, 5.61, -0.316], [-1.619, 2.805, -0.316], [0.0, 5.61, -0.316], [0.0, 0.0, -0.316], [1.619, 2.805, -0.316], [3.239, 5.61, -0.316], [-6.478, 3.74, 0.316], [3.239, 3.74, 0.316], [-3.239, 3.74, 0.316], [-1.619, 6.545, 0.316], [-1.619, 0.935, 0.316], [0.0, 3.74, 0.316], [1.619, 6.545, 0.316], [-6.478, 3.74, 2.296], [3.239, 3.74, 2.296], [-3.239, 3.74, 2.296], [-1.619, 6.545, 2.296], [-1.619, 0.935, 2.296], [0.0, 3.74, 2.296], [1.619, 6.545, 2.296], [-4.858, 2.805, 2.929], [-3.239, 5.61, 2.929], [-1.619, 2.805, 2.929], [0.0, 5.61, 2.929], [0.0, 0.0, 2.929], [1.619, 2.805, 2.929], [3.239, 5.61, 2.929], [-4.859, 2.801, 4.911], [-3.241, 5.604, 4.912], [-1.621, 2.801, 4.911], [-0.001, 5.606, 4.912], [-0.002, -0.004, 4.911], [1.617, 2.802, 4.914], [3.238, 5.605, 4.915], [-6.479, 3.734, 5.524], [3.238, 3.734, 5.528], [-3.24, 3.735, 5.529], [-1.622, 6.54, 5.525], [-1.619, 0.932, 5.527], [-0.003, 3.736, 5.528], [1.618, 6.542, 5.527], [-1.624, 6.534, 7.509], [-6.482, 3.728, 7.508], [-3.24, 3.729, 7.514], [-1.618, 0.93, 7.514], [-0.008, 3.734, 7.515], [1.617, 6.54, 7.514], [3.238, 3.726, 7.517], [3.238, 5.602, 8.105], [1.611, 2.793, 8.111], [-0.004, 5.605, 8.121], [-4.862, 2.802, 8.13], [-1.621, 8.402, 8.126], [-3.236, 5.596, 8.131], [-1.624, 2.797, 8.139], [3.239, 5.6, 10.093], [1.609, 2.79, 10.098], [-0.004, 5.603, 10.108], [-4.863, 2.8, 10.115], [-1.625, 8.396, 10.111], [-3.239, 5.588, 10.118], [-1.624, 2.794, 10.128], [3.231, 3.725, 10.661], [1.621, 6.54, 10.698], [-0.0, 3.733, 10.72], [-1.623, 0.913, 10.726], [-6.494, 3.729, 10.752], [-1.614, 6.53, 10.768], [-3.247, 3.726, 10.78], [-0.35, 7.408, 12.844], [0.773, 1.774, 12.87], [2.939, 3.688, 12.906], [5.036, 5.6, 12.882], [2.297, 6.481, 12.9], [0.198, 4.535, 12.902], [-4.625, 3.7, 12.891], [-2.457, 5.575, 12.906], [-1.99, 2.74, 12.938], [3.427, 5.237, 15.247], [0.708, 6.152, 15.24], [1.288, 3.352, 15.25], [-6.272, 3.348, 15.238], [-1.976, 7.123, 15.242], [-4.114, 5.229, 15.262], [-0.872, 1.502, 15.258], [-3.594, 2.408, 15.28], [-1.431, 4.297, 15.279], [-2.494, 1.175, 17.659], [-5.199, 2.106, 17.655], [1.82, 4.918, 17.65], [0.207, 0.246, 17.644], [-0.885, 5.859, 17.65], [-0.337, 3.05, 17.657], [4.52, 3.984, 17.649], [-3.04, 3.98, 17.665], [2.364, 2.104, 17.645], [2.386, 6.476, 20.052], [-0.317, 7.414, 20.042], [0.22, 4.616, 20.032], [5.087, 5.545, 20.037], [-2.477, 5.547, 20.04], [-1.938, 2.739, 20.054], [2.926, 3.67, 20.025], [-4.632, 3.665, 20.053], [0.764, 1.803, 20.029]]}}, {"contact_face": "(100)", "contact_strains_percent": [-2.4, -3.4], "area_angstrom2": 63.6, "formula": "Ag56O63Zn63", "electron_barrier_eV": 1.14, "hole_barrier_eV": 1.36, "interface_energy_J_per_m2": 1.04, "rough_electron_barrier_at_the_opposite_face_eV": 0.04, "k_mesh": [6, 2, 1], "largest_force_eV_per_angstrom": 0.074, "relaxation_settled": true, "thickest_mixed_layer_angstrom": 0.0, "contact_atoms": 56, "contact_atoms_over_3.6_angstrom_from_the_semiconductors": 40, "structure_from_the_learned_potential": {"lattice_angstrom": [[4.858, 2.805, 0.0], [-8.097, 8.415, 0.0], [0.105, 0.581, 38.742]], "species": ["Ag", "Ag", "Ag", "Ag", "Ag", "Ag", "Ag", "Ag", "Ag", "Ag", "Ag", "Ag", "Ag", "Ag", "Ag", "Ag", "Zn", "Zn", "Zn", "Zn", "Zn", "Zn", "Zn", "O", "O", "O", "O", "O", "O", "O", "Zn", "Zn", "Zn", "Zn", "Zn", "Zn", "Zn", "O", "O", "O", "O", "O", "O", "O", "Zn", "Zn", "Zn", "Zn", "Zn", "Zn", "Zn", "O", "O", "O", "O", "O", "O", "O", "Zn", "Zn", "Zn", "Zn", "Zn", "Zn", "Zn", "O", "O", "O", "O", "O", "O", "O", "Zn", "Zn", "Zn", "Zn", "Zn", "Zn", "Zn", "O", "O", "O", "O", "O", "O", "O", "Zn", "Zn", "Zn", "Zn", "Zn", "Zn", "Zn", "O", "O", "O", "O", "O", "O", "O", "Zn", "Zn", "Zn", "Zn", "Zn", "Zn", "Zn", "O", "O", "O", "O", "O", "O", "O", "Zn", "Zn", "Zn", "Zn", "Zn", "Zn", "Zn", "O", "O", "O", "O", "O", "O", "O", "Zn", "Zn", "Zn", "Zn", "Zn", "Zn", "Zn", "O", "O", "O", "O", "O", "O", "O", "Ag", "Ag", "Ag", "Ag", "Ag", "Ag", "Ag", "Ag", "Ag", "Ag", "Ag", "Ag", "Ag", "Ag", "Ag", "Ag", "Ag", "Ag", "Ag", "Ag", "Ag", "Ag", "Ag", "Ag", "Ag", "Ag", "Ag", "Ag", "Ag", "Ag", "Ag", "Ag", "Ag", "Ag", "Ag", "Ag", "Ag", "Ag", "Ag", "Ag"], "cartesian_positions_angstrom": [[-3.175, 5.418, -15.213], [-0.33, 0.505, -15.209], [-1.754, 2.961, -15.214], [-4.587, 7.881, -15.208], [-2.149, 9.27, -15.2], [2.092, 1.922, -15.2], [-0.741, 6.815, -15.192], [0.672, 4.37, -15.192], [-2.669, 7.349, -13.069], [0.169, 2.433, -13.071], [-6.496, 8.397, -13.071], [-4.075, 9.813, -13.07], [-1.263, 4.884, -13.061], [-5.08, 5.942, -13.064], [2.606, 3.852, -13.065], [1.187, 6.295, -13.064], [-3.215, 5.614, -10.869], [-1.611, 2.838, -10.871], [-0.006, 0.044, -10.805], [-4.833, 8.402, -10.802], [-1.629, 8.446, -10.739], [1.631, 2.797, -10.739], [-0.003, 5.621, -10.717], [-3.224, 3.759, -10.126], [3.24, 3.777, -10.119], [-4.835, 6.543, -10.117], [-3.247, 9.385, -10.105], [-6.46, 9.342, -10.105], [-1.628, 6.563, -10.102], [0.002, 3.742, -10.102], [-3.229, 3.752, -8.122], [-4.847, 6.548, -8.114], [3.242, 3.758, -8.116], [-3.242, 9.366, -8.106], [-6.471, 9.349, -8.106], [-1.625, 6.553, -8.104], [-0.002, 3.742, -8.104], [0.006, 5.621, -7.528], [1.626, 2.811, -7.523], [-1.617, 8.429, -7.522], [-4.852, 8.417, -7.514], [-0.001, 0.015, -7.514], [-3.236, 5.614, -7.509], [-1.62, 2.816, -7.51], [-4.857, 8.417, -5.519], [-3.238, 5.612, -5.516], [-1.618, 8.419, -5.525], [-1.62, 2.809, -5.517], [0.002, 5.614, -5.528], [0.0, 0.006, -5.519], [1.621, 2.809, -5.525], [1.621, 0.94, -4.917], [-4.858, 6.549, -4.915], [-3.237, 9.355, -4.917], [-3.239, 3.743, -4.914], [-1.616, 6.55, -4.918], [3.239, 3.744, -4.915], [0.002, 3.746, -4.918], [1.619, 0.935, -2.929], [-4.858, 6.545, -2.929], [-3.239, 9.35, -2.929], [-3.239, 3.74, -2.929], [-1.619, 6.545, -2.929], [3.239, 3.74, -2.929], [0.0, 3.74, -2.929], [-4.858, 8.415, -2.296], [-3.239, 5.61, -2.296], [-1.619, 8.415, -2.296], [-1.619, 2.805, -2.296], [0.0, 5.61, -2.296], [0.0, 0.0, -2.296], [1.619, 2.805, -2.296], [-4.858, 8.415, -0.316], [-3.239, 5.61, -0.316], [-1.619, 8.415, -0.316], [-1.619, 2.805, -0.316], [0.0, 5.61, -0.316], [0.0, 0.0, -0.316], [1.619, 2.805, -0.316], [1.619, 0.935, 0.316], [-4.858, 6.545, 0.316], [-3.239, 9.35, 0.316], [-3.239, 3.74, 0.316], [-1.619, 6.545, 0.316], [3.239, 3.74, 0.316], [0.0, 3.74, 0.316], [1.619, 0.935, 2.296], [-4.858, 6.545, 2.296], [-3.239, 9.35, 2.296], [-3.239, 3.74, 2.296], [-1.619, 6.545, 2.296], [3.239, 3.74, 2.296], [0.0, 3.74, 2.296], [-4.858, 8.415, 2.929], [-3.239, 5.61, 2.929], [-1.619, 8.415, 2.929], [-1.619, 2.805, 2.929], [0.0, 5.61, 2.929], [0.0, 0.0, 2.929], [1.619, 2.805, 2.929], [-4.861, 8.409, 4.913], [-3.242, 5.605, 4.913], [-1.618, 8.412, 4.909], [-1.621, 2.802, 4.912], [0.001, 5.605, 4.911], [0.0, -0.002, 4.91], [1.618, 2.799, 4.912], [1.618, 0.931, 5.534], [-4.86, 6.541, 5.535], [-3.238, 9.346, 5.524], [-3.24, 3.736, 5.533], [-1.62, 6.542, 5.525], [3.239, 3.736, 5.527], [-0.001, 3.737, 5.529], [-3.238, 9.342, 7.501], [-1.62, 6.539, 7.503], [3.24, 3.73, 7.508], [-0.001, 3.734, 7.512], [-3.239, 3.731, 7.517], [-6.478, 9.342, 7.519], [-4.858, 6.537, 7.52], [1.619, 2.802, 8.125], [-1.618, 2.794, 8.126], [-3.233, 5.605, 8.124], [-4.852, 8.412, 8.124], [-0.006, 5.606, 8.133], [-3.24, 11.206, 8.135], [-1.625, 8.406, 8.138], [1.628, 2.802, 10.107], [-1.611, 2.793, 10.107], [-3.221, 5.607, 10.107], [-4.837, 8.415, 10.108], [0.0, 5.606, 10.112], [-3.232, 11.207, 10.112], [-1.613, 8.408, 10.112], [-4.849, 6.54, 10.664], [-6.469, 9.342, 10.672], [-3.234, 3.732, 10.683], [-0.001, 3.734, 10.717], [3.242, 3.724, 10.737], [-1.625, 6.54, 10.781], [-3.237, 9.334, 10.794], [2.717, 4.377, 12.866], [-1.182, 5.497, 12.85], [0.238, 3.063, 12.869], [-3.57, 4.029, 12.875], [-2.58, 7.925, 12.826], [-6.443, 9.004, 12.876], [-3.985, 10.349, 12.841], [-5.002, 6.518, 12.878], [-0.644, 7.402, 14.956], [-2.06, 9.854, 14.955], [-0.237, 1.09, 14.963], [0.774, 4.947, 14.966], [2.189, 2.49, 14.966], [-1.658, 3.544, 14.966], [-3.08, 5.997, 14.962], [-4.495, 8.448, 14.961], [0.271, 3.018, 17.116], [-1.148, 5.474, 17.111], [-2.564, 7.927, 17.108], [-3.979, 10.379, 17.11], [2.701, 4.42, 17.115], [-3.577, 4.071, 17.117], [-4.994, 6.524, 17.117], [-6.409, 8.976, 17.117], [0.778, 4.946, 19.254], [-0.64, 7.4, 19.255], [-2.056, 9.854, 19.256], [-0.233, 1.09, 19.256], [-1.651, 3.545, 19.256], [-3.068, 5.999, 19.256], [-4.483, 8.453, 19.256], [2.197, 2.492, 19.255], [-3.574, 4.069, 21.396], [-4.99, 6.524, 21.397], [-6.404, 8.981, 21.398], [0.275, 3.02, 21.399], [-1.143, 5.473, 21.4], [-2.558, 7.926, 21.4], [-3.975, 10.382, 21.398], [2.703, 4.421, 21.396]]}, "structure_relaxed_in_r2scan": {"lattice_angstrom": [[4.858, 2.805, 0.0], [-8.097, 8.415, 0.0], [0.1, 0.58, 38.709]], "species": ["Ag", "Ag", "Ag", "Ag", "Ag", "Ag", "Ag", "Ag", "Ag", "Ag", "Ag", "Ag", "Ag", "Ag", "Ag", "Ag", "Zn", "Zn", "Zn", "Zn", "Zn", "Zn", "Zn", "O", "O", "O", "O", "O", "O", "O", "Zn", "Zn", "Zn", "Zn", "Zn", "Zn", "Zn", "O", "O", "O", "O", "O", "O", "O", "Zn", "Zn", "Zn", "Zn", "Zn", "Zn", "Zn", "O", "O", "O", "O", "O", "O", "O", "Zn", "Zn", "Zn", "Zn", "Zn", "Zn", "Zn", "O", "O", "O", "O", "O", "O", "O", "Zn", "Zn", "Zn", "Zn", "Zn", "Zn", "Zn", "O", "O", "O", "O", "O", "O", "O", "Zn", "Zn", "Zn", "Zn", "Zn", "Zn", "Zn", "O", "O", "O", "O", "O", "O", "O", "Zn", "Zn", "Zn", "Zn", "Zn", "Zn", "Zn", "O", "O", "O", "O", "O", "O", "O", "Zn", "Zn", "Zn", "Zn", "Zn", "Zn", "Zn", "O", "O", "O", "O", "O", "O", "O", "Zn", "Zn", "Zn", "Zn", "Zn", "Zn", "Zn", "O", "O", "O", "O", "O", "O", "O", "Ag", "Ag", "Ag", "Ag", "Ag", "Ag", "Ag", "Ag", "Ag", "Ag", "Ag", "Ag", "Ag", "Ag", "Ag", "Ag", "Ag", "Ag", "Ag", "Ag", "Ag", "Ag", "Ag", "Ag", "Ag", "Ag", "Ag", "Ag", "Ag", "Ag", "Ag", "Ag", "Ag", "Ag", "Ag", "Ag", "Ag", "Ag", "Ag", "Ag"], "cartesian_positions_angstrom": [[-3.169, 5.418, -15.209], [-0.327, 0.502, -15.21], [-1.749, 2.96, -15.209], [-4.585, 7.88, -15.21], [-2.148, 9.263, -15.202], [2.091, 1.921, -15.202], [-0.74, 6.81, -15.191], [0.671, 4.367, -15.191], [-2.676, 7.35, -13.053], [0.171, 2.416, -13.053], [-6.494, 8.383, -13.073], [-4.084, 9.817, -13.072], [-1.263, 4.875, -13.035], [-5.077, 5.937, -13.072], [2.601, 3.855, -13.071], [1.188, 6.298, -13.066], [-3.216, 5.605, -10.898], [-1.614, 2.832, -10.899], [-0.004, 0.038, -10.832], [-4.833, 8.396, -10.83], [-1.624, 8.437, -10.748], [1.632, 2.794, -10.748], [0.001, 5.613, -10.712], [-3.221, 3.754, -10.126], [3.243, 3.771, -10.126], [-4.832, 6.539, -10.124], [-3.244, 9.377, -10.117], [-6.46, 9.337, -10.114], [-1.629, 6.554, -10.106], [-0.0, 3.733, -10.104], [-3.228, 3.749, -8.141], [-4.846, 6.544, -8.139], [3.242, 3.756, -8.14], [-3.245, 9.363, -8.132], [-6.472, 9.343, -8.13], [-1.629, 6.549, -8.123], [-0.004, 3.735, -8.122], [0.004, 5.616, -7.522], [1.626, 2.806, -7.518], [-1.619, 8.426, -7.519], [-4.853, 8.412, -7.508], [-0.003, 0.011, -7.509], [-3.238, 5.61, -7.499], [-1.622, 2.81, -7.499], [-4.856, 8.416, -5.528], [-3.238, 5.611, -5.522], [-1.618, 8.419, -5.535], [-1.62, 2.807, -5.522], [0.002, 5.613, -5.537], [0.0, 0.004, -5.528], [1.622, 2.807, -5.535], [1.621, 0.938, -4.91], [-4.859, 6.547, -4.908], [-3.237, 9.352, -4.91], [-3.24, 3.741, -4.906], [-1.616, 6.549, -4.911], [3.239, 3.741, -4.908], [0.003, 3.744, -4.911], [1.619, 0.935, -2.929], [-4.858, 6.545, -2.929], [-3.239, 9.35, -2.929], [-3.239, 3.74, -2.929], [-1.619, 6.545, -2.929], [3.239, 3.74, -2.929], [0.0, 3.74, -2.929], [-4.858, 8.415, -2.296], [-3.239, 5.61, -2.296], [-1.619, 8.415, -2.296], [-1.619, 2.805, -2.296], [0.0, 5.61, -2.296], [0.0, 0.0, -2.296], [1.619, 2.805, -2.296], [-4.858, 8.415, -0.316], [-3.239, 5.61, -0.316], [-1.619, 8.415, -0.316], [-1.619, 2.805, -0.316], [0.0, 5.61, -0.316], [0.0, 0.0, -0.316], [1.619, 2.805, -0.316], [1.619, 0.935, 0.316], [-4.858, 6.545, 0.316], [-3.239, 9.35, 0.316], [-3.239, 3.74, 0.316], [-1.619, 6.545, 0.316], [3.239, 3.74, 0.316], [0.0, 3.74, 0.316], [1.619, 0.935, 2.296], [-4.858, 6.545, 2.296], [-3.239, 9.35, 2.296], [-3.239, 3.74, 2.296], [-1.619, 6.545, 2.296], [3.239, 3.74, 2.296], [0.0, 3.74, 2.296], [-4.858, 8.415, 2.929], [-3.239, 5.61, 2.929], [-1.619, 8.415, 2.929], [-1.619, 2.805, 2.929], [0.0, 5.61, 2.929], [0.0, 0.0, 2.929], [1.619, 2.805, 2.929], [-4.859, 8.41, 4.915], [-3.24, 5.606, 4.915], [-1.618, 8.411, 4.911], [-1.62, 2.801, 4.914], [0.001, 5.606, 4.913], [0.001, -0.003, 4.912], [1.619, 2.8, 4.915], [1.619, 0.93, 5.529], [-4.86, 6.54, 5.53], [-3.238, 9.346, 5.523], [-3.24, 3.736, 5.528], [-1.619, 6.542, 5.524], [3.24, 3.735, 5.524], [-0.0, 3.736, 5.525], [-3.236, 9.342, 7.507], [-1.618, 6.54, 7.508], [3.241, 3.731, 7.511], [-0.0, 3.734, 7.513], [-3.24, 3.732, 7.516], [-6.479, 9.34, 7.518], [-4.86, 6.536, 7.519], [1.62, 2.798, 8.115], [-1.62, 2.796, 8.117], [-3.236, 5.605, 8.115], [-4.853, 8.409, 8.116], [-0.004, 5.603, 8.127], [-3.241, 11.207, 8.131], [-1.624, 8.405, 8.136], [1.631, 2.797, 10.104], [-1.613, 2.801, 10.106], [-3.222, 5.612, 10.104], [-4.837, 8.415, 10.105], [0.006, 5.602, 10.115], [-3.233, 11.212, 10.118], [-1.611, 8.409, 10.121], [-4.849, 6.541, 10.671], [-6.468, 9.338, 10.676], [-3.237, 3.738, 10.681], [0.003, 3.726, 10.705], [3.237, 3.732, 10.721], [-1.622, 6.534, 10.766], [-3.24, 9.336, 10.78], [2.727, 4.369, 12.867], [-1.179, 5.506, 12.858], [0.241, 3.069, 12.872], [-3.562, 4.026, 12.884], [-2.583, 7.922, 12.841], [-6.438, 9.004, 12.889], [-3.976, 10.341, 12.853], [-5.002, 6.512, 12.895], [-0.643, 7.399, 14.963], [-2.06, 9.852, 14.963], [-0.236, 1.089, 14.965], [0.778, 4.945, 14.965], [2.191, 2.489, 14.967], [-1.654, 3.543, 14.966], [-3.077, 5.994, 14.968], [-4.494, 8.446, 14.969], [0.271, 3.016, 17.115], [-1.147, 5.47, 17.113], [-2.564, 7.923, 17.112], [-3.981, 10.378, 17.113], [2.7, 4.419, 17.115], [-3.577, 4.068, 17.117], [-4.995, 6.522, 17.119], [-6.41, 8.976, 17.118], [0.777, 4.944, 19.243], [-0.641, 7.398, 19.244], [-2.057, 9.853, 19.245], [-0.234, 1.089, 19.245], [-1.652, 3.542, 19.245], [-3.068, 5.995, 19.245], [-4.484, 8.449, 19.245], [2.196, 2.489, 19.244], [-3.576, 4.064, 21.382], [-4.99, 6.518, 21.382], [-6.406, 8.977, 21.382], [0.273, 3.019, 21.382], [-1.145, 5.472, 21.383], [-2.56, 7.925, 21.382], [-3.977, 10.38, 21.38], [2.7, 4.418, 21.38]]}}, {"contact_face": "(111)", "contact_strains_percent": [-3.4, -3.4], "area_angstrom2": 27.3, "formula": "Ag23O27Zn27", "electron_barrier_eV": 1.28, "hole_barrier_eV": 1.22, "interface_energy_J_per_m2": 1.06, "rough_electron_barrier_at_the_opposite_face_eV": -0.12, "k_mesh": [6, 6, 1], "largest_force_eV_per_angstrom": 0.046, "relaxation_settled": true, "thickest_mixed_layer_angstrom": 0.0, "contact_atoms": 23, "contact_atoms_over_3.6_angstrom_from_the_semiconductors": 16, "structure_from_the_learned_potential": {"lattice_angstrom": [[4.858, 2.805, 0.0], [-4.858, 2.805, 0.0], [-1.226, -0.574, 38.303]], "species": ["Ag", "Ag", "Ag", "Ag", "Ag", "Ag", "Ag", "Ag", "Zn", "Zn", "Zn", "O", "O", "O", "Zn", "Zn", "Zn", "O", "O", "O", "Zn", "Zn", "Zn", "O", "O", "O", "Zn", "Zn", "Zn", "O", "O", "O", "Zn", "Zn", "Zn", "O", "O", "O", "Zn", "Zn", "Zn", "O", "O", "O", "Zn", "Zn", "Zn", "O", "O", "O", "Zn", "Zn", "Zn", "O", "O", "O", "Zn", "Zn", "Zn", "O", "O", "O", "Ag", "Ag", "Ag", "Ag", "Ag", "Ag", "Ag", "Ag", "Ag", "Ag", "Ag", "Ag", "Ag", "Ag", "Ag"], "cartesian_positions_angstrom": [[2.419, 1.433, -15.7], [0.002, 2.829, -15.696], [-2.439, 1.419, -15.695], [-0.006, 0.024, -15.644], [-1.628, 2.831, -13.325], [0.795, 1.431, -13.17], [3.23, 2.823, -13.17], [0.808, 4.234, -13.168], [0.0, 0.013, -10.829], [1.62, 2.817, -10.823], [-1.619, 2.818, -10.688], [0.012, 3.761, -10.111], [3.24, 3.739, -10.111], [1.608, 0.955, -10.111], [0.009, 3.754, -8.112], [3.24, 3.739, -8.113], [1.611, 0.948, -8.113], [-1.619, 2.814, -7.531], [0.001, 0.009, -7.51], [1.62, 2.814, -7.51], [-1.62, 2.809, -5.532], [-0.0, 0.004, -5.517], [1.619, 2.809, -5.518], [1.622, 0.939, -4.916], [-1.62, 0.943, -4.916], [-0.002, 3.743, -4.916], [1.619, 0.935, -2.929], [-1.619, 0.935, -2.929], [0.0, 3.74, -2.929], [-1.619, 2.805, -2.296], [0.0, 0.0, -2.296], [1.619, 2.805, -2.296], [-1.619, 2.805, -0.316], [0.0, 0.0, -0.316], [1.619, 2.805, -0.316], [1.619, 0.935, 0.316], [-1.619, 0.935, 0.316], [0.0, 3.74, 0.316], [1.619, 0.935, 2.296], [-1.619, 0.935, 2.296], [0.0, 3.74, 2.296], [-1.619, 2.805, 2.929], [0.0, 0.0, 2.929], [1.619, 2.805, 2.929], [-1.622, 2.8, 4.915], [-0.002, -0.006, 4.915], [1.617, 2.8, 4.912], [1.617, 0.932, 5.526], [-1.622, 0.93, 5.527], [-0.001, 3.735, 5.528], [-3.241, 3.737, 7.513], [3.232, 3.728, 7.514], [0.001, 3.727, 7.515], [-1.624, 2.796, 8.117], [-0.002, 5.601, 8.115], [1.617, 2.797, 8.138], [-1.63, 2.788, 10.101], [-0.001, 5.592, 10.098], [1.616, 2.793, 10.137], [-0.012, 3.726, 10.682], [3.241, 3.727, 10.689], [-3.245, 3.723, 10.693], [-1.345, 0.975, 12.861], [-0.21, 3.742, 12.863], [-3.29, 3.666, 12.881], [0.38, 2.236, 15.145], [0.385, 5.107, 15.185], [-1.989, 3.658, 15.265], [2.754, 3.656, 15.4], [-0.409, 3.662, 17.681], [2.004, 2.248, 17.737], [-2.853, 2.267, 17.748], [-0.414, 0.857, 17.728], [-2.035, 3.661, 20.176], [0.388, 2.258, 20.16], [0.385, 5.059, 20.176], [2.82, 3.656, 20.184]]}, "structure_relaxed_in_r2scan": {"lattice_angstrom": [[4.858, 2.805, 0.0], [-4.858, 2.805, 0.0], [-1.19, -0.568, 38.268]], "species": ["Ag", "Ag", "Ag", "Ag", "Ag", "Ag", "Ag", "Ag", "Zn", "Zn", "Zn", "O", "O", "O", "Zn", "Zn", "Zn", "O", "O", "O", "Zn", "Zn", "Zn", "O", "O", "O", "Zn", "Zn", "Zn", "O", "O", "O", "Zn", "Zn", "Zn", "O", "O", "O", "Zn", "Zn", "Zn", "O", "O", "O", "Zn", "Zn", "Zn", "O", "O", "O", "Zn", "Zn", "Zn", "O", "O", "O", "Zn", "Zn", "Zn", "O", "O", "O", "Ag", "Ag", "Ag", "Ag", "Ag", "Ag", "Ag", "Ag", "Ag", "Ag", "Ag", "Ag", "Ag", "Ag", "Ag"], "cartesian_positions_angstrom": [[2.42, 1.428, -15.686], [0.001, 2.826, -15.691], [-2.437, 1.416, -15.679], [-0.005, 0.02, -15.641], [-1.619, 2.828, -13.303], [0.805, 1.428, -13.168], [3.239, 2.818, -13.165], [0.818, 4.231, -13.165], [-0.0, 0.008, -10.854], [1.62, 2.812, -10.854], [-1.62, 2.812, -10.645], [0.017, 3.758, -10.12], [3.239, 3.728, -10.119], [1.602, 0.953, -10.119], [0.014, 3.753, -8.129], [3.239, 3.731, -8.128], [1.606, 0.948, -8.128], [-1.619, 2.811, -7.537], [0.0, 0.006, -7.505], [1.62, 2.811, -7.505], [-1.619, 2.808, -5.543], [-0.0, 0.003, -5.52], [1.619, 2.808, -5.52], [1.623, 0.936, -4.914], [-1.619, 0.942, -4.914], [-0.004, 3.741, -4.914], [1.619, 0.935, -2.929], [-1.619, 0.935, -2.929], [0.0, 3.74, -2.929], [-1.619, 2.805, -2.296], [0.0, 0.0, -2.296], [1.619, 2.805, -2.296], [-1.619, 2.805, -0.316], [0.0, 0.0, -0.316], [1.619, 2.805, -0.316], [1.619, 0.935, 0.316], [-1.619, 0.935, 0.316], [0.0, 3.74, 0.316], [1.619, 0.935, 2.296], [-1.619, 0.935, 2.296], [0.0, 3.74, 2.296], [-1.619, 2.805, 2.929], [0.0, 0.0, 2.929], [1.619, 2.805, 2.929], [-1.622, 2.8, 4.914], [-0.002, -0.005, 4.914], [1.617, 2.8, 4.911], [1.617, 0.932, 5.524], [-1.622, 0.93, 5.524], [-0.001, 3.734, 5.525], [-3.242, 3.738, 7.511], [3.23, 3.728, 7.51], [0.001, 3.726, 7.511], [-1.624, 2.795, 8.113], [-0.004, 5.6, 8.11], [1.616, 2.797, 8.139], [-1.63, 2.789, 10.097], [-0.005, 5.594, 10.093], [1.615, 2.796, 10.14], [-0.013, 3.729, 10.7], [3.241, 3.729, 10.706], [-3.246, 3.724, 10.699], [-1.324, 0.988, 12.879], [-0.269, 3.76, 12.876], [-3.299, 3.631, 12.885], [0.384, 2.236, 15.135], [0.394, 5.103, 15.193], [-1.994, 3.662, 15.268], [2.764, 3.658, 15.413], [-0.412, 3.659, 17.682], [1.998, 2.245, 17.74], [-2.857, 2.266, 17.757], [-0.421, 0.854, 17.736], [-2.027, 3.663, 20.168], [0.397, 2.259, 20.153], [0.394, 5.059, 20.174], [2.827, 3.656, 20.178]]}}, {"contact_face": "(110)", "contact_strains_percent": [-1.4, -3.4], "area_angstrom2": 45.4, "formula": "Ag32O45Zn45", "electron_barrier_eV": 1.47, "hole_barrier_eV": 1.03, "interface_energy_J_per_m2": 1.26, "rough_electron_barrier_at_the_opposite_face_eV": -0.33, "k_mesh": [6, 4, 1], "largest_force_eV_per_angstrom": 0.027, "relaxation_settled": true, "thickest_mixed_layer_angstrom": 0.0, "contact_atoms": 32, "contact_atoms_over_3.6_angstrom_from_the_semiconductors": 21, "structure_from_the_learned_potential": {"lattice_angstrom": [[4.858, 2.805, 0.0], [-6.478, 5.61, 0.0], [2.24, -0.539, 35.932]], "species": ["Ag", "Ag", "Ag", "Ag", "Ag", "Ag", "Ag", "Ag", "Ag", "Ag", "Ag", "Ag", "Zn", "Zn", "Zn", "Zn", "Zn", "O", "O", "O", "O", "O", "Zn", "Zn", "Zn", "Zn", "Zn", "O", "O", "O", "O", "O", "Zn", "Zn", "Zn", "Zn", "Zn", "O", "O", "O", "O", "O", "Zn", "Zn", "Zn", "Zn", "Zn", "O", "O", "O", "O", "O", "Zn", "Zn", "Zn", "Zn", "Zn", "O", "O", "O", "O", "O", "Zn", "Zn", "Zn", "Zn", "Zn", "O", "O", "O", "O", "O", "Zn", "Zn", "Zn", "Zn", "Zn", "O", "O", "O", "O", "O", "Zn", "Zn", "Zn", "Zn", "Zn", "O", "O", "O", "O", "O", "Zn", "Zn", "Zn", "Zn", "Zn", "O", "O", "O", "O", "O", "Ag", "Ag", "Ag", "Ag", "Ag", "Ag", "Ag", "Ag", "Ag", "Ag", "Ag", "Ag", "Ag", "Ag", "Ag", "Ag", "Ag", "Ag", "Ag", "Ag"], "cartesian_positions_angstrom": [[-1.435, 5.267, -15.834], [0.597, 1.746, -15.834], [3.027, 3.148, -15.83], [-3.865, 3.866, -15.829], [0.796, 4.208, -14.302], [-1.637, 2.801, -14.309], [-3.663, 6.313, -14.274], [-1.23, 7.708, -14.273], [-1.427, 5.229, -12.908], [0.569, 1.772, -12.908], [3.025, 3.161, -12.912], [-3.854, 3.858, -12.911], [-1.596, 2.828, -10.909], [-6.474, 5.642, -10.824], [-3.216, 5.613, -10.826], [-0.005, 5.626, -10.671], [1.621, 2.809, -10.672], [3.239, 3.792, -10.105], [-3.202, 3.731, -10.106], [-4.829, 6.513, -10.119], [-1.643, 6.602, -10.117], [-0.012, 3.744, -10.112], [3.245, 3.762, -8.108], [-3.223, 3.744, -8.109], [-1.631, 6.566, -8.114], [-4.851, 6.534, -8.115], [-0.011, 3.74, -8.105], [1.623, 2.806, -7.539], [-0.003, 5.623, -7.536], [-3.232, 5.612, -7.514], [-0.0, 0.015, -7.514], [-1.618, 2.813, -7.493], [-3.238, 5.613, -5.518], [-1.619, 2.808, -5.503], [-0.001, 5.614, -5.534], [0.001, 0.004, -5.518], [1.62, 2.807, -5.534], [1.62, 0.941, -4.918], [-3.243, 3.744, -4.917], [-1.617, 6.548, -4.918], [3.237, 3.74, -4.916], [0.005, 3.747, -4.92], [1.619, 0.935, -2.929], [-3.239, 3.74, -2.929], [-1.619, 6.545, -2.929], [3.239, 3.74, -2.929], [0.0, 3.74, -2.929], [-3.239, 5.61, -2.296], [-1.619, 2.805, -2.296], [0.0, 5.61, -2.296], [0.0, 0.0, -2.296], [1.619, 2.805, -2.296], [-3.239, 5.61, -0.316], [-1.619, 2.805, -0.316], [0.0, 5.61, -0.316], [0.0, 0.0, -0.316], [1.619, 2.805, -0.316], [1.619, 0.935, 0.316], [-3.239, 3.74, 0.316], [-1.619, 6.545, 0.316], [3.239, 3.74, 0.316], [0.0, 3.74, 0.316], [1.619, 0.935, 2.296], [-3.239, 3.74, 2.296], [-1.619, 6.545, 2.296], [3.239, 3.74, 2.296], [0.0, 3.74, 2.296], [-3.239, 5.61, 2.929], [-1.619, 2.805, 2.929], [0.0, 5.61, 2.929], [0.0, 0.0, 2.929], [1.619, 2.805, 2.929], [-3.234, 5.602, 4.914], [-1.627, 2.799, 4.912], [-0.002, 5.612, 4.914], [-0.007, -0.009, 4.912], [1.622, 2.804, 4.915], [1.617, 0.928, 5.508], [-3.241, 3.736, 5.538], [-1.621, 6.54, 5.54], [3.241, 3.738, 5.534], [-0.004, 3.738, 5.511], [-4.87, 6.524, 7.486], [-0.017, 3.731, 7.492], [-3.244, 3.734, 7.531], [3.257, 3.744, 7.528], [-1.619, 6.534, 7.535], [1.617, 2.796, 8.065], [-3.254, 5.613, 8.125], [0.001, 5.587, 8.13], [-1.623, 2.808, 8.14], [-1.613, 8.404, 8.141], [1.622, 2.788, 10.023], [-3.291, 5.661, 10.111], [0.028, 5.524, 10.12], [-1.624, 2.84, 10.147], [-6.441, 5.585, 10.148], [3.238, 3.732, 10.612], [-1.607, 6.504, 10.663], [-3.264, 3.762, 10.678], [0.024, 3.678, 10.772], [1.589, 0.967, 10.788], [0.612, 2.266, 12.609], [-3.837, 4.371, 12.725], [-1.42, 5.797, 12.74], [3.044, 3.675, 12.772], [-1.601, 3.324, 14.151], [0.81, 4.712, 14.15], [-6.061, 5.443, 14.157], [-3.657, 6.834, 14.156], [-1.415, 5.779, 15.607], [3.038, 3.674, 15.616], [-3.84, 4.37, 15.606], [0.609, 2.272, 15.608], [-6.07, 5.425, 17.135], [-1.616, 3.322, 17.135], [-3.642, 6.827, 17.133], [0.812, 4.723, 17.133], [0.608, 2.268, 18.618], [-1.416, 5.774, 18.608], [3.037, 3.67, 18.612], [-3.845, 4.372, 18.608]]}, "structure_relaxed_in_r2scan": {"lattice_angstrom": [[4.858, 2.805, 0.0], [-6.478, 5.61, 0.0], [2.243, -0.537, 35.923]], "species": ["Ag", "Ag", "Ag", "Ag", "Ag", "Ag", "Ag", "Ag", "Ag", "Ag", "Ag", "Ag", "Zn", "Zn", "Zn", "Zn", "Zn", "O", "O", "O", "O", "O", "Zn", "Zn", "Zn", "Zn", "Zn", "O", "O", "O", "O", "O", "Zn", "Zn", "Zn", "Zn", "Zn", "O", "O", "O", "O", "O", "Zn", "Zn", "Zn", "Zn", "Zn", "O", "O", "O", "O", "O", "Zn", "Zn", "Zn", "Zn", "Zn", "O", "O", "O", "O", "O", "Zn", "Zn", "Zn", "Zn", "Zn", "O", "O", "O", "O", "O", "Zn", "Zn", "Zn", "Zn", "Zn", "O", "O", "O", "O", "O", "Zn", "Zn", "Zn", "Zn", "Zn", "O", "O", "O", "O", "O", "Zn", "Zn", "Zn", "Zn", "Zn", "O", "O", "O", "O", "O", "Ag", "Ag", "Ag", "Ag", "Ag", "Ag", "Ag", "Ag", "Ag", "Ag", "Ag", "Ag", "Ag", "Ag", "Ag", "Ag", "Ag", "Ag", "Ag", "Ag"], "cartesian_positions_angstrom": [[-1.437, 5.266, -15.829], [0.597, 1.742, -15.829], [3.025, 3.145, -15.828], [-3.868, 3.865, -15.828], [0.795, 4.206, -14.302], [-1.638, 2.802, -14.31], [-3.664, 6.317, -14.263], [-1.227, 7.703, -14.261], [-1.428, 5.218, -12.898], [0.561, 1.773, -12.9], [3.022, 3.165, -12.915], [-3.852, 3.852, -12.917], [-1.597, 2.824, -10.93], [-6.472, 5.636, -10.831], [-3.218, 5.61, -10.829], [0.002, 5.621, -10.666], [1.623, 2.81, -10.665], [3.244, 3.79, -10.116], [-3.197, 3.729, -10.116], [-4.829, 6.511, -10.125], [-1.64, 6.596, -10.124], [-0.015, 3.738, -10.114], [3.246, 3.762, -8.125], [-3.22, 3.742, -8.125], [-1.632, 6.564, -8.127], [-4.852, 6.531, -8.127], [-0.014, 3.737, -8.116], [1.623, 2.804, -7.535], [-0.003, 5.62, -7.535], [-3.233, 5.609, -7.509], [-0.002, 0.013, -7.509], [-1.619, 2.81, -7.487], [-3.238, 5.612, -5.521], [-1.619, 2.808, -5.505], [-0.0, 5.614, -5.538], [0.0, 0.004, -5.521], [1.62, 2.807, -5.538], [1.62, 0.941, -4.917], [-3.244, 3.743, -4.914], [-1.617, 6.547, -4.917], [3.236, 3.738, -4.914], [0.006, 3.746, -4.919], [1.619, 0.935, -2.929], [-3.239, 3.74, -2.929], [-1.619, 6.545, -2.929], [3.239, 3.74, -2.929], [0.0, 3.74, -2.929], [-3.239, 5.61, -2.296], [-1.619, 2.805, -2.296], [0.0, 5.61, -2.296], [0.0, 0.0, -2.296], [1.619, 2.805, -2.296], [-3.239, 5.61, -0.316], [-1.619, 2.805, -0.316], [0.0, 5.61, -0.316], [0.0, 0.0, -0.316], [1.619, 2.805, -0.316], [1.619, 0.935, 0.316], [-3.239, 3.74, 0.316], [-1.619, 6.545, 0.316], [3.239, 3.74, 0.316], [0.0, 3.74, 0.316], [1.619, 0.935, 2.296], [-3.239, 3.74, 2.296], [-1.619, 6.545, 2.296], [3.239, 3.74, 2.296], [0.0, 3.74, 2.296], [-3.239, 5.61, 2.929], [-1.619, 2.805, 2.929], [0.0, 5.61, 2.929], [0.0, 0.0, 2.929], [1.619, 2.805, 2.929], [-3.234, 5.604, 4.917], [-1.627, 2.8, 4.915], [-0.002, 5.612, 4.917], [-0.006, -0.008, 4.915], [1.623, 2.805, 4.918], [1.617, 0.928, 5.507], [-3.241, 3.737, 5.536], [-1.62, 6.54, 5.538], [3.242, 3.739, 5.532], [-0.004, 3.737, 5.51], [-4.87, 6.528, 7.487], [-0.015, 3.731, 7.491], [-3.245, 3.738, 7.53], [3.256, 3.745, 7.527], [-1.618, 6.534, 7.533], [1.617, 2.797, 8.067], [-3.254, 5.615, 8.124], [0.002, 5.587, 8.128], [-1.624, 2.81, 8.139], [-1.613, 8.403, 8.14], [1.626, 2.795, 10.027], [-3.292, 5.669, 10.11], [0.03, 5.526, 10.117], [-1.623, 2.846, 10.144], [-6.438, 5.587, 10.147], [3.241, 3.738, 10.623], [-1.604, 6.501, 10.673], [-3.267, 3.77, 10.684], [0.024, 3.68, 10.779], [1.588, 0.972, 10.794], [0.609, 2.261, 12.623], [-3.831, 4.356, 12.74], [-1.424, 5.796, 12.75], [3.041, 3.667, 12.782], [-1.6, 3.32, 14.169], [0.808, 4.706, 14.167], [-6.061, 5.438, 14.175], [-3.658, 6.829, 14.172], [-1.417, 5.776, 15.602], [3.037, 3.671, 15.611], [-3.842, 4.365, 15.601], [0.607, 2.268, 15.601], [-6.071, 5.421, 17.135], [-1.618, 3.319, 17.136], [-3.642, 6.826, 17.133], [0.811, 4.721, 17.132], [0.608, 2.266, 18.611], [-1.416, 5.772, 18.604], [3.037, 3.669, 18.608], [-3.845, 4.371, 18.605]]}}], "run_times": ["structure search with the learned potential PET-MAD, 6 runs (77 to 182 atoms): 363 to 654 s each on 16 vCPUs (AMD EPYC).", "r²SCAN relaxation in our DFT code, 4 runs (77 to 182 atoms): 133 to 613 s each on 16 vCPUs (AMD EPYC, Intel Xeon).", "r²SCAN single point in our DFT code (180 atoms): 938 s on 16 vCPUs (AMD EPYC).", "r²SCAN single point in our DFT code, 3 runs (77 to 182 atoms): 206 to 251 s each on 16 vCPUs (AMD EPYC, Intel Xeon)."]}